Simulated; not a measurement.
{"formula": "K3ScTa2O8", "space_group": "P-3m1", "property": "band gap", "method": {"name": "HSE06, without phonons or spin–orbit coupling, but for the values that name the coupling", "program": "dft"}, "notes": ["The change that spin–orbit coupling makes to the gap is from HSE06 made self-consistent with it."], "values": {"band_gap_eV": 5.84, "gap_type": "indirect", "valence_top_at": "M", "conduction_bottom_at": "Γ", "least_direct_gap_eV": 5.95, "least_direct_gap_at": "Γ", "band_gap_with_spin_orbit_eV": 5.79, "least_direct_gap_with_spin_orbit_eV": 5.87}, "structure": {"cell": {"a": 5.931, "c": 7.513}, "sites": [["K", "1a", 0, 0, 0], ["K", "2d", "1/3", "2/3", 0.3329], ["Sc", "1b", 0, 0, 0.5], ["Ta", "2d", "1/3", "2/3", 0.7629], ["O", "2d", "1/3", "2/3", 1.0028], ["O", "6i", 0.165, 0.835, 0.6689]], "relaxed_in": "r²SCAN", "starting_structure": "a calculated one from the Alexandria database"}, "ground_state": {"method": "r²SCAN", "program": "dft", "energy_above_hull_meV_per_atom": 77, "band_gap_eV": 4.66, "band_gap_with_spin_orbit_eV": 4.6, "magnetic_order": "none"}, "notes_on_the_results": {"on_the_method": {"known_error": "In our tests on 35 oxides of early transition metals to which it gave over 4 eV, HSE06's gap was always wider than the measured one, mostly an edge of absorption, by 1.0 eV on average."}}, "run_times": {"this_property": ["HSE06 single point with band energies, 2 runs (14 atoms): 10 s (18 k-points, bands at 1 k-point) and 22 s (36 k-points, bands at 3 k-points) on 16 vCPUs (Intel Xeon).", "HSE06+SOC single point with band energies (14 atoms, 18 k-points, bands at 1 k-point): 70 s on 16 vCPUs (Intel Xeon).", "Together these used 27 vCPU-minutes."]}}